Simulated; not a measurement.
{"material": "amorphous Si₅₆Mg₄₄ oxynitride with 30% N", "family": "silicate, aluminate and oxynitride glasses", "design": {"Al": 0, "Mg": 44, "Sr": 0, "La": 0, "Y": 0, "Sc": 0, "Ta": 0, "Ti": 0, "nitrogen": 30}, "nominal_atomic_percent": {"Si": 23.76, "Mg": 18.67, "O": 40.3, "N": 17.27}, "method": "A learned potential (a NEP fitted to r²SCAN) cooled 16 melts of about 400 atoms from 4026 K at 7 K/ps in LAMMPS. Anions were kept from pairing in the melts, and any percentage of N in the name is of the anions. The densities and neighbours are the potential's, at 300 K, over the 16 that stayed amorphous. The mean coordination counts the anions around a cation, which lie within 2.7 Å of Mg and 2.1 Å of Si, or 0.1 Å more for nitrogen. The neighbours are counted in the same way. The rest are means over small cells, which the potential quenched faster. r²SCAN in the DFT code relaxed the atoms without spin, in a cell whose volume the potential had set, and HSE06 was run on the result. A gap lies between a cell's highest filled and lowest empty levels at Γ, so tail and defect states count. The formation energy is from the elements' crystals and O₂ and N₂ molecules, with no correction. The quench is many orders of magnitude faster than any real melt's, and the glass has no hydrogen or pores, so a deposited film may be denser or lighter. This composition may crystallise, unmix or lose nitrogen when it is really melted.", "check_against_measurements": {"summary": "This method's density was compared with 56 measurements on bulk silicate, aluminate and oxynitride glasses, of which 23 were new after the potential's last refit. It was 4% low on average and 11% low at worst, in the only glass with Ta, and a change between two glasses was off by 3.7% (root mean square). Only one glass had Ti, and every one with nitrogen also had Mg, Sr, Sc, Y or La. The number density is the same quantity over the known mean mass, so it has the same errors. No deposited film was compared, and nor was any gap, formation energy or coordination number.", "properties": {"density": {"bar": "met", "least_change_taken_as_resolved": "8%"}, "number density": {"bar": "met", "least_change_taken_as_resolved": "8%"}}}, "density_g_per_cm3": {"mean": 2.776, "standard_error": 0.008}, "atoms_per_nm3": {"mean": 83.274, "standard_error": 0.233}, "mean_coordination": {"mean": 4.35, "standard_error": 0.009}, "formation_energy_ev_per_atom": {"mean": -2.324, "standard_error": 0.007}, "r2scan_gap_ev": {"mean": 3.272, "standard_error": 0.155}, "hse06_gap_ev": {"mean": 4.173, "standard_error": 0.161}, "each_glass_density_g_per_cm3": [2.813, 2.803, 2.776, 2.754, 2.761, 2.738, 2.795, 2.826, 2.774, 2.783, 2.743, 2.775, 2.798, 2.778, 2.8, 2.705], "neighbours": {"Mg": {"O": {"number": 3.691, "distance_angstrom": 2.101}, "N": {"number": 1.103, "distance_angstrom": 2.207}}, "Si": {"O": {"number": 2.314, "distance_angstrom": 1.652}, "N": {"number": 1.687, "distance_angstrom": 1.722}}}, "small_cells": {"asked": 6, "relaxed": 6, "with_hse06": 6, "whose_relaxation_ended_early": 0, "with_crystalline_order": 0}, "run_times": ["a learned potential's quench at 7 K/ps in LAMMPS, 4 melts to a run, 4 runs (396 to 403 atoms): 3,440 to 5,060 s each on 4 vCPUs (AMD EPYC, Intel Xeon).", "a learned potential's quench of 6 small cells in LAMMPS (80 atoms): 235 s on 4 vCPUs (AMD EPYC).", "r²SCAN relaxation, 6 runs (80 to 83 atoms): 13 to 58 s each on 16 vCPUs (AMD EPYC, Intel Xeon).", "r²SCAN single point, 6 runs (80 to 83 atoms): 5 to 10 s each on 16 vCPUs (AMD EPYC, Intel Xeon).", "HSE06 single point, 6 runs (80 to 83 atoms): 14 to 28 s each on 16 vCPUs (AMD EPYC, Intel Xeon)."]}